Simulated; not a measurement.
{"formula": "CaLa2YBi4", "space_group": "P2/m", "property": "orbital make-up of the electronic states", "method": {"name": "r²SCAN+rVV10, with Löwdin's projections of the states", "program": "our DFT code", "known_error": "In our tests on 61 crystals, our DFT code and VASP agreed within 0.05 eV on a centre and 1 point on a share nine times in ten, but another choice of orbitals often changes a share by 10 to 60% of itself, and typically moves a centre by 0.1 eV, or by 0.3 for an early metal's d and 0.7 for a metal's p."}, "notes": ["Our DFT code projects the states on free atoms' orbitals, made orthogonal by Löwdin's method, and our own script averages over energy, so counts and shares are approximate.", "A shell's centre is the mean energy of the middle 80% of its filled states, over all its element's atoms, and its marks are the means around their 10% and 90% points. Its count includes its share of the bonds, so a formally empty shell has one too.", "Energies are from the Fermi level, and states are counted down to −12 eV, or −17 for La 5d, Y 4d, Bi 6s and Bi 6p. A shell may have gaps between its marks, so its centre is a mean and needn't be a level. Weight in a distant band can pull a mark far out, and the centre too.", "Densities of states are of both spins, and are converged to about 5%, except beside narrow peaks and in dips. Those at the Fermi level are averaged over about 0.1 eV, so beside a steep edge they take in its tail.", "The rest of the states lies in shells that aren't named, such as most elements' outer s, or in no orbital, as between the atoms. Most metals' empty p shells aren't projected on, so their neighbours' counts and shares take in part of that weight.", "The empty d shell of Ca is projected on for the shares, and not for the counts.", "The d shells of Ca, La and Y are wide enough to take in part of the neighbours' states, so their weight in the filled states and at the Fermi level can be too high.", "The f shell of La is empty in the free atom, so its count is mixed in from other states, and its weight in the filled states and at the Fermi level depends much on the projection.", "These states are calculated without spin–orbit coupling, which would split Bi 6p."], "values": {"filled_shells": {"La 5d": {"electrons_per_atom": 2.0, "centre_eV": null, "lower_mark_eV": null, "upper_mark_eV": -0.5}, "La 4f": {"electrons_per_atom": 0.2, "centre_eV": -0.72, "lower_mark_eV": -3.3, "upper_mark_eV": -0.1}, "Y 4d": {"electrons_per_atom": 1.9, "centre_eV": null, "lower_mark_eV": null, "upper_mark_eV": -0.5}, "Bi 6s": {"electrons_per_atom": 1.7, "centre_eV": -9.88, "lower_mark_eV": -10.2, "upper_mark_eV": -9.5}, "Bi 6p": {"electrons_per_atom": 4.0, "centre_eV": -1.31, "lower_mark_eV": -2.5, "upper_mark_eV": -0.3}}, "states_at_the_fermi_level_per_eV_per_atom": 0.47, "mean_states_per_eV_per_atom_in_ranges_from_the_fermi_level": {"−1.5 to 0 eV": 1.23, "−0.3 to 0 eV": 0.85, "0 to 0.3 eV": 0.28, "0 to 1.5 eV": 0.17}, "shares_at_the_fermi_level_percent": {"Bi 6p": 67, "La 5d": 12, "Ca 3d": 8, "Y 4d": 5, "La 4f": 5, "the rest": 2}, "states_at_the_fermi_level_per_eV_per_atom_of_its_element": {"Ca 3d": 0.28, "La 5d": 0.23, "La 4f": 0.099, "Y 4d": 0.2, "Bi 6s": 0.003, "Bi 6p": 0.63}}, "structure": {"cell": {"a": 7.872, "b": 4.618, "c": 8.032, "beta": 109.72}, "sites": [["Ca", "1a", 0, 0, 0], ["La", "1e", 0.5, 0.5, 0], ["La", "1g", 0.5, 0, 0.5], ["Y", "1f", 0, 0.5, 0.5], ["Bi", "2m", 0.2391, 0, 0.7428], ["Bi", "2n", 0.2417, 0.5, 0.2515]], "relaxed_in": "r²SCAN+rVV10", "starting_structure": "a calculated one from the Alexandria database"}, "ground_state": {"method": "r²SCAN+rVV10", "program": "our DFT code", "energy_above_hull_meV_per_atom": 55, "magnetic_order": "none"}, "notes_on_the_results": {"notes": ["Part of La 5d lies far down, among the s bands, which pull its lower mark down to −7.2 eV, and can pull its centre too, which comes out at −1.60 eV, so neither is given as a value.", "Part of Y 4d lies far down, among the s bands, which pull its lower mark down to −7.1 eV, and can pull its centre too, which comes out at −1.53 eV, so neither is given as a value.", "Within 1.5 eV of the Fermi level the density of states, per eV and atom and averaged over about 0.1 eV, is highest (1.59) at −1.05 eV. It stays above half of that from −1.58 to −0.12 eV, which reaches beyond those 1.5 eV. Within 1.5 eV of the Fermi level it is lowest (0.050) at +0.70 eV."]}, "run_times": {"this_property": ["Our DFT code, r²SCAN+rVV10 single point with density of states, 2 runs (8 atoms, 200 k-points, 1,134-point k-mesh for the density of states): 43 to 97 s each on 16 vCPUs.", "Of these, the runs added for the analysis of the shells (methods run: r²SCAN+rVV10) used 11 vCPU-minutes.", "Of these, the runs added for the analysis of the Fermi level (methods run: r²SCAN+rVV10) used 26 vCPU-minutes.", "A calculation may also rest on runs that weren't added for it."]}}